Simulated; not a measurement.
{"formula": "HgAsS2Br", "space_group": "P2_1/m", "property": "effective masses", "method": {"name": "r²SCAN+rVV10 without spin–orbit coupling or phonons, as the bare bands' conductivity masses, averaged over each edge's carriers at 300 K", "program": "The DFT code and BoltzTraP2 26.3.1", "known_error": "In our tests against HSE06 with spin–orbit coupling, r²SCAN's mean masses were 8% off for the electrons of 12 semiconductors and 13% off for the holes of nine, which were mostly too light."}, "notes": ["A carrier's mass is the harmonic mean over directions.", "The distance to the next band is the least at one k-point, among the states within 0.1 eV of the edge.", "Coordinates of k are in the reciprocal axes of the conventional cell.", "The remaining notes are on the crystal's structure and ground state.", "The gap in r²SCAN+rVV10 is typically 20 to 30% too narrow, by our tests."], "structure": {"cell": {"a": 6.148, "b": 5.171, "c": 8.371, "beta": 99.96}, "sites": [["Hg", "2e", 0.2328, 0.25, 0.4865], ["As", "2e", 0.1453, 0.25, 0.9151], ["S", "2e", 0.8415, 0.25, 0.0262], ["S", "2e", 0.9598, 0.25, 0.657], ["Br", "2e", 0.5137, 0.25, 0.3035]], "relaxed_in": "r²SCAN+rVV10", "starting_structure": "a calculated one from the Alexandria database"}, "values": {"electron_mass_mₑ": 0.18, "electron_masses_by_direction_mₑ": {"along b": 0.065, "at 3° from c": 0.94, "at 3° from the normal to the bc plane": 14}, "electron_density_of_states_mass_mₑ": 1.5, "effective_density_of_conduction_states_at_300_K_per_cm3": 4.7e+19, "conduction_bottom_at": "near k = (0, 0.4, 0.5)", "distance_to_the_next_conduction_band_eV": 1.08, "hole_mass_mₑ": 0.3, "hole_masses_by_direction_mₑ": {"along b": 0.1, "at 18° from [101]": 4.0, "along [10−1]": 12}, "hole_density_of_states_mass_mₑ": 2.8, "effective_density_of_valence_states_at_300_K_per_cm3": 1.2e+20, "valence_top_at": "near k = (0.41, 0.41, 0.15)", "distance_to_the_next_valence_band_eV": 0.09}, "ground_state": {"method": "r²SCAN+rVV10", "program": "dft", "energy_above_hull_meV_per_atom": 54, "magnetic_order": "none"}, "run_times": {"this_property": ["r²SCAN+rVV10 single point with band energies, 6 runs (10 atoms, 36 k-points): from 9 s (bands at 63 k-points) to 16 s (bands at 320 k-points) on 16 vCPUs (Intel Xeon), summing to 68 s.", "r²SCAN+rVV10 single point with band energies (10 atoms, 36 k-points, bands at 2 k-points): 5 s on 4 vCPUs (Intel Xeon).", "BoltzTraP2, band interpolation and Boltzmann transport (10 atoms, 4 bands, 680 irreducible k-points): 29 s on 4 vCPUs (AMD EPYC).", "Together these used 20 vCPU-minutes."]}}